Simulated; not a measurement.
{"title": "Selective deposition: Hf(MeCp)₂Me(OMe) [methoxo(methyl)bis(methylcyclopentadienyl)hafnium] on a layer of the inhibitor EtOH [ethanol] on bare Ru(0001)", "layer": {"each_molecule_binds_by": "EtOH → C₂H₅O* + ½ H₂", "molecules_in_the_full_cell": 9, "molecules_per_nm2": 5.7, "note": "The layer is taken as given here, whether or not it would form and last at a process's temperature."}, "notation": "A star marks what is bound to the surface, and an inhibitor's group is written as its formula in square brackets.", "series": [{"series": "Selective deposition: Hf(MeCp)₂Me(OMe) [methoxo(methyl)bis(methylcyclopentadienyl)hafnium] on a layer of EtOH [ethanol] on each surface", "what_changes": "the surface"}, {"series": "Selective deposition: each precursor on a layer of EtOH [ethanol] on bare Ru(0001)", "what_changes": "the precursor"}, {"series": "Selective deposition: Hf(MeCp)₂Me(OMe) [methoxo(methyl)bis(methylcyclopentadienyl)hafnium] on a layer of each inhibitor on bare Ru(0001)", "what_changes": "the inhibitor"}], "method": {"slab": "The slab was cut from the bulk crystal, with 4 atomic layers. The lowest 2 are held at the bulk's places. Its pattern was then repeated in a wider cell. Learned potentials proposed the layer's packing. For this record DFT relaxed all but the 50 held atoms of the slab's 172 (Ru₁₀₀C₁₈H₄₅O₉), in a periodic cell of 13.49 by 13.49 Å at 120° (1.57 nm²) that is 30 Å high. Those atoms and that height are the full layer's.", "dft": "Plane-wave PAW DFT, with a cutoff of 540 eV (around which the plane waves fade out), a 2×2 mesh of k-points shifted from Γ by 0.5 and 0.5 of a step, Gaussian smearing of 0.2 eV and a dipole correction. Each gas is one molecule in a box, at the same cutoff. Structures were converged on r²SCAN+rVV10's own forces, to 0.05 eV/Å, or at worst 0.1, unless a doubt says otherwise, by our optimiser, in which a learned potential only chooses the next point. Each energy is then a single point with a search for lower electronic states, magnetic ones included. The values in optB88-vdW and rev-vdW-DF2 are such single points on r²SCAN+rVV10's structures, and not those methods' own minima or saddles.", "search": "The structures were proposed by the potential PET-MAD (PET-MAD-S 1.6, learned from r²SCAN without spin), with D3(BJ) added. For binding, the whole precursor was dropped on the layer from up to 26 starts, and the lowest were briefly annealed with the layer. A reaction's own start counts as bound too, unless the potential's way in to it has a hump that would hinder it. A lower start behind such a hump is noted, or listed as a reaction if it binds by over 1.8 eV. Each search's energies count from the lowest, in DFT, of a few forms of the layer alone, among them any lower one that it had itself made. These reactions were searched, unless a note says otherwise: the sort that is fastest on the clean face and up to two others, at the roomiest places that the layer leaves, and the likeliest of a few sorts of attack on the inhibitor. For each, the precursor was lowered into the layer from up to 26 starts, held with its bonds half made, and annealed. The lowest structures were climbed to saddles, or scanned along those bonds. Where the top was low, the precursor was also drawn back out by stages, to look for a higher point on its way in. DFT then converged the best path's top and its products, but didn't follow the path between them. A saddle has a negative curvature in DFT along the reacting bonds, and may have soft unstable motions besides. Where none was reached, the top is a structure that springs held, without the springs' energy, which can lie above or below the true saddle. Where the way in has a top too, the values are for the one whose free energy at 500 K is estimated to be higher, and each rate takes whichever is higher by its own method and temperature. A second learned potential also annealed some of the best structures, and its structure is used where DFT found that clearly lower. Where that had lowered a saddle much, its products were also relaxed from there, and are given if they're clearly lower. A lower pose or path, or another reaction altogether, may exist.", "warnings": "The optimiser's points go through the program's interface for dynamics, which can warn of a trajectory's energy whenever the search jumps to an unrelated structure. A real change of electronic state at a given structure shows against its single point, and is then listed as a doubt.", "states": "All of these are r²SCAN+rVV10's, unless a key names another method. An atom's number is its place in the cell, and a bonded neighbour is any atom within about 1.3 times the sum of the covalent radii, which at a saddle can be a mere contact. Energies count from the surface before the step, with any arriving gas far away. Atoms' moments are Hirshfeld's. The dipole is the whole cell's, and is positive where its positive end is on top. The room above a site is the mean distance to the inhibitors' nearest heavy atom from points 1.5, 3 and 4.5 Å above it, each counted up to 6 Å. Positions are those of the precursor and the atoms that hold it, with the vacuum along +z.", "rates": "Rates are by transition-state theory, from each named method's energies on r²SCAN+rVV10's structures, with a value for each temperature. The spread is the range of the methods' logarithms. rev-vdW-DF2 and optB88-vdW are close kin, so their agreement shows little. Gases are ideal, with their translation, rigid rotation, symmetry number and spin. Estimated vibrations come from a rule of ours, which turns a gas's rigid motions into soft vibrations and is fitted to calculated ones, so their prefactors are only typical ones. On 919 calculated states, most of them outside that fit, it misses the free energy's thermal part by 12% on average (about 13-fold in a rate at 280 °C), and by far more with bulky ligands, so it's shifted to match a like calculated state where there is one. For a bulky precursor that is bonded or reacting on an insulator's layer, that shift instead comes from fits of ours to how tightly its structure is held, made on about 4,000 calculated states. With each face left out in turn, they miss those states' thermal part by 5% on average (about threefold in a rate at 250 °C). They're less sure in the most crowded states, and at a top that is no saddle. On a conductor's layer the same fits are used, and are less sure, since they were made on insulators. They're corrected there by half of their mean miss on the clean face, for that precursor or else for others. Every site is taken to cover 0.2 nm², to match the calculated one, to ignore its neighbours and to trap each molecule that strikes it while it's empty. Desorption follows from that by detailed balance. “At once” marks a constant over kT/h, about 10¹³ s⁻¹, where this theory fails and no spread is given. A reaction's rate is how fast an unreacted site is converted for good, if that were its only reaction. A product can fall back until its by-product leaves, or until a further step uses it up, which is assumed to take a second. Only the time that a site spends unreacted is counted, so a rate can exceed that step's. An H atom that splits off an arriving molecule on a metal is assumed not to return. The rate includes the wait for a molecule, so it can't exceed the collisions, and methods that all reach that limit may still differ on the barrier. Tunnelling, other conformers and a weakly bound molecule's free gliding are left out, so the spread isn't the whole error. These are single steps on an ideal face, and not rates of growth."}, "known_errors": ["This method's transition states missed our check against measurements: r²SCAN+rVV10 put 18 of 19, mostly of small molecules on silicon and metals, lower against the gas than experiments do, and was off by 0.38 eV on average (76% of their mean size, or 3.7 decades in a rate at 250 °C), and rev-vdW-DF2 by 0.30 eV (59%). A second check judged r²SCAN+rVV10's mean errors by pass marks that we fixed beforehand. Its measurements are mostly of small molecules, and its desorptions mostly of weakly bound ones, near 200 K. The 55 free-energy barriers to desorption from metals were 22% off, mostly too high, which passes, but is no better than guessing one value for all (rev-vdW-DF2 was 30% off, mostly too low, and misses). Without Au and Ag r²SCAN+rVV10's error is 32%, which would miss. The 31 on bare oxides and graphite were 18% off, which passes (rev-vdW-DF2 was 29% off, and misses). The 20 prefactors of desorption were 1.5 decades off, mostly too high, which only just passes, but is no better than guessing one value for all. The 16 free-energy barriers to a first reaction on metals were 26% off, mostly too low, which misses (rev-vdW-DF2 was 26% off, mostly too low, and misses). The 14 free-energy barriers to a layer's decomposition on metals were 51% off, mostly too high, which misses, and is no better than guessing one value for all (rev-vdW-DF2 was 50% off, and misses). The worst was four times too high, in a perfect layer that left its fragments no free site, and 3 more layers gave no value. The 10 chances that a precursor reacts at a collision were 4.2 decades off, too high in 8, which misses, and is no better than guessing one value for all (rev-vdW-DF2 was 4.0 decades off, too high in 8, and misses). About half of those references are our estimates from the dose that saturates a face, whereas the calculation is for its best site. The 12 chances that H₂ or CH₄ reacts at a collision with a metal were 1.6 decades off, too high in 12, which passes (rev-vdW-DF2 was 1.0 decades off, too high in 10, and passes). The 43 full layers' densities were 27% off, which misses. On metals the outcome was right for 42 of 43 molecules that react on heating, and 18 of 27 that leave whole, which misses. Another 5 of its slowest cases hadn't ended. No rate was checked for a precursor of Mo, Ru or Hf, on a native oxide, or for any precursor on a layer.", "The layer is one packing in a small periodic cell, on an ideal slab, and a missing molecule repeats in every cell. A real layer has a range of gaps, and boundaries and dirt, and can spread aside to make room. A co-reactant can also change it, as by hydrolysing a silane's remaining ligands. So these numbers don't say whether a real film grows. No barrier in a layer has been checked against a measurement.", "Forty cases on layers were searched again, from another seed and with twice the effort. In r²SCAN+rVV10, 76 bound states moved by 0.06 eV on average (5% of the binding), and three were lower by 0.2 to 0.9 eV. 126 reactions' tops moved by 0.15 eV (13% of their mean distance from the gas's level): 12 were lower by 0.2 to 1.3 eV, and 14 higher by 0.2 to 1.0. So the fastest rate at 250 °C moved over a hundredfold on 17 of 75 faces. Both searches share their potentials and their rules for sites, and can miss the same path.", "Outside the rates, energies are electronic ones, extrapolated to no smearing, with no zero-point, thermal or entropy terms and no spin–orbit coupling. They hold for this slab and coverage, and the slab's size wasn't varied for this case.", "These are calculated steps on ideal slabs, and no forecast of whether or where a film grows, even where the methods agree. A rule that we built on such steps called 22 of 50 published cases of selective deposition rightly (44%), where always saying “no selectivity” gets 25."], "on_the_full_layer": {"the_layer_alone": {"room_above_the_roomiest_site_Å": 1.9, "work_function_eV": 3.24, "dipole_e_Å": 1.63}, "binding": {"value": {"quantity": "adsorption energy of the whole precursor, which is negative where it binds", "eV": {"r²SCAN+rVV10": -0.59, "optB88-vdW": -0.83, "rev-vdW-DF2": -0.52}, "agreement": "The slab's 3 methods with dispersion agree on the sign, and span 0.31 eV, or 53% of r²SCAN+rVV10's value."}, "held_by": "no bond or hydrogen bond, going by distances", "shortest_distances_Å": {"its O to an inhibitor's H": 2.46}, "height_of_its_Hf_above_the_undisturbed_layer's_highest_heavy_atom_Å": 3.3, "bader_charge_of_the_bound_molecule_e": 0.0}, "reactions": [{"sort": "scission of one of its C–H bonds", "equation": "Hf(MeCp)₂Me(OMe) → C₁₄H₁₉HfO* + H*, by C–H scission", "outcome": "DFT converged a saddle. On the way in between the inhibitors, the potential found no hump that lay above both its own top of the reaction and a level 1.1 eV under the gas.", "doubts": ["Some of these results are doubtful; see the notes after them."], "values": [{"quantity": "energy of the saddle, from the layer and the gas apart", "eV": {"r²SCAN+rVV10": 0.97, "optB88-vdW": 1.02, "rev-vdW-DF2": 1.3}, "agreement": "The slab's 3 methods with dispersion agree on the sign, and span 0.33 eV, or 34% of r²SCAN+rVV10's value."}, {"quantity": "barrier, from the bound precursor to the saddle", "eV": {"r²SCAN+rVV10": 1.56, "optB88-vdW": 1.86, "rev-vdW-DF2": 1.83}, "agreement": "The slab's 3 methods with dispersion span 0.30 eV, or 19% of r²SCAN+rVV10's value."}, {"quantity": "that top less the same reaction's on the clean face, each from its own reactants apart, in its own cell and at its own best site, which needn't be the same one", "eV": {"r²SCAN+rVV10": 3.29, "optB88-vdW": 2.6, "rev-vdW-DF2": 3.03}, "agreement": "The slab's 3 methods with dispersion agree on the sign, and span 0.69 eV, or 21% of r²SCAN+rVV10's value."}, {"quantity": "reaction energy with all the products on the surface, from the layer and the gas apart", "eV": {"r²SCAN+rVV10": 0.55, "optB88-vdW": 0.65, "rev-vdW-DF2": 0.91}, "agreement": "The slab's 3 methods with dispersion agree on the sign, and span 0.36 eV, or 65% of r²SCAN+rVV10's value."}], "states": [{"state": "the reaction's top", "energy_eV": 0.97, "lengths_Å": {"C176–H181": 1.65, "H181–Ru88": 1.68, "C176–Ru88": 2.37}, "height_of_its_Hf_above_the_undisturbed_layer's_highest_heavy_atom_Å": 1.8, "bonded_neighbours_Å": {"Ru88": "H181 1.68, C176 2.37, 9 Ru at 2.64 to 2.78", "C176": "H182 1.08, H183 1.09, C175 1.47, Ru88 2.37", "H181": "Ru88 1.68"}, "bader_charges_e": {"Ru88": 0.09, "C176": -0.14, "H181": -0.06}, "work_function_eV": 3.24, "dipole_e_Å": 1.62}, {"state": "the products on the surface", "energy_eV": 0.55, "lengths_Å": {"C176–H181": 2.42, "H181–Ru88": 1.84, "C176–Ru88": 2.24}, "height_of_its_Hf_above_the_undisturbed_layer's_highest_heavy_atom_Å": 1.7, "bonded_neighbours_Å": {"Ru88": "H181 1.84, C176 2.24, 9 Ru at 2.67 to 2.79", "C176": "H182 1.09, H183 1.09, C175 1.48, Ru88 2.24", "H181": "Ru92 1.82, Ru88 1.84, Ru93 1.91"}, "bader_charges_e": {"Ru88": 0.2, "C176": -0.15, "H181": -0.25}, "work_function_eV": 3.35, "dipole_e_Å": 1.53}], "positions_Å": {"the reaction's top": "Ru88 4.02 5.46 12.44; Hf173 4.06 4.65 18.40; C174 4.38 6.64 16.94; C175 4.53 5.61 15.96; C176 3.67 5.38 14.79; C177 5.65 4.85 16.36; C178 6.25 5.46 17.49; C179 5.48 6.59 17.83; H180 3.60 7.38 16.94; H181 4.49 6.38 13.77; H182 2.74 5.91 14.88; H183 3.48 4.32 14.64; H184 6.03 3.99 15.83; H185 7.14 5.12 18.00; H186 5.68 7.28 18.64; C187 4.41 5.74 20.65; C188 3.20 6.29 20.14; C189 2.91 7.73 19.85; C190 2.26 5.23 20.07; C191 2.88 4.05 20.53; C192 4.21 4.37 20.90; H193 5.32 6.29 20.84; H194 3.78 8.25 19.45; H195 2.62 8.24 20.77; H196 2.09 7.83 19.14; H197 1.25 5.32 19.71; H198 2.44 3.06 20.57; H199 4.95 3.67 21.27; C200 5.23 2.73 18.64; H201 5.52 2.30 17.68; H202 6.15 2.86 19.22; H203 4.63 1.98 19.17; C204 1.26 3.41 17.60; O205 2.52 3.98 17.42; H206 1.19 2.82 18.52; H207 1.03 2.76 16.75; H208 0.48 4.19 17.64"}, "notes_on_the_results": {"doubts": ["Its saddle wasn't followed down to the reactants and the products."]}}, {"sort": "scission of its Hf–Me bond", "equation": "Hf(MeCp)₂Me(OMe) → Hf(MeCp)₂(OMe)* + Me*"}, {"sort": "an attack at the O that anchors the inhibitor, with a ligand going to the face's Ru", "equation": "[C₂H₅O]* + Hf(MeCp)₂Me(OMe) → Me* + [C₂H₅O]Hf(MeCp)₂(OMe)"}], "rates": {"celsius": [150, 250, 350], "gas_pressure_Pa": 10, "log10_collisions_with_a_site_per_second": [4.1, 4.1, 4.0], "the_whole_molecule": {"vibrations": "estimated", "entropy_of_adsorption_J_per_mol_K_at_250_C_and_1_bar": -209, "desorption": {"log10_rate_constant_per_second": {"r²SCAN+rVV10": ["at once", "at once", "at once"], "rev-vdW-DF2": ["at once", "at once", "at once"], "optB88-vdW": [10.1, 11.8, 12.9]}}, "log10_share_of_sites_taken_if_it_did_not_react": {"r²SCAN+rVV10": [-8.9, -10.0, -10.8], "rev-vdW-DF2": [-9.7, -10.7, -11.4], "optB88-vdW": [-6.0, -7.7, -8.9], "spread": [3.7, 3.0, 2.5]}}, "reactions": [{"equation": "Hf(MeCp)₂Me(OMe) → C₁₄H₁₉HfO* + H*, by C–H scission", "note": "By r²SCAN+rVV10 at 150 °C its H could return within a second, so its rate holds only if that H is carried off.", "vibrations": "estimated", "over_its_transition_state_from_the_bound_molecule": {"log10_prefactor_per_second_at_250_C": 10.7, "arrhenius_activation_energy_eV_at_250_C": {"r²SCAN+rVV10": 1.39, "rev-vdW-DF2": 1.65, "optB88-vdW": 1.68}, "log10_rate_constant_per_second": {"r²SCAN+rVV10": [-5.8, -2.7, -0.5], "rev-vdW-DF2": [-9.0, -5.2, -2.7], "optB88-vdW": [-9.3, -5.5, -2.9], "spread": [3.5, 2.8, 2.4]}}, "log10_reverse_rate_constant_per_second": {"r²SCAN+rVV10": [8.4, 9.2, 9.8], "rev-vdW-DF2": [8.7, 9.5, 10.1], "optB88-vdW": [8.8, 9.6, 10.2], "spread": [0.4, 0.4, 0.4]}, "log10_chance_that_a_colliding_molecule_reacts_before_it_leaves": {"r²SCAN+rVV10": [-18.8, -16.8, -15.4], "rev-vdW-DF2": [-22.8, -20.0, -18.1], "optB88-vdW": [-19.5, -17.3, -15.8], "spread": [4.0, 3.2, 2.7]}, "log10_rate_per_site_per_second_if_it_were_the_only_reaction": {"r²SCAN+rVV10": [-14.7, -12.7, -11.3], "rev-vdW-DF2": [-18.7, -15.9, -14.0], "optB88-vdW": [-15.4, -13.2, -11.8], "spread": [4.0, 3.2, 2.7]}}, {"equation": "Hf(MeCp)₂Me(OMe) → Hf(MeCp)₂(OMe)* + Me*"}, {"equation": "[C₂H₅O]* + Hf(MeCp)₂Me(OMe) → Me* + [C₂H₅O]Hf(MeCp)₂(OMe), where the inhibitor's group is in square brackets", "vibrations": "estimated", "over_its_transition_state_from_the_bound_molecule": {"log10_prefactor_per_second_at_250_C": 9.5, "log10_rate_constant_per_second": {"r²SCAN+rVV10": [-12.3, -8.2, -5.3], "rev-vdW-DF2": [-16.3, -11.4, -8.0], "optB88-vdW": [-16.0, -11.1, -7.8], "spread": [4.0, 3.2, 2.7]}}, "log10_rate_per_site_per_second_if_it_were_the_only_reaction": {"r²SCAN+rVV10": [-21.2, -18.2, -16.1], "rev-vdW-DF2": [-26.0, -22.1, -19.4], "optB88-vdW": [-22.0, -18.9, -16.7], "spread": [4.8, 3.9, 3.3]}}]}}, "on_the_layer_with_one_molecule_missing": {"the_layer_alone": {"room_above_the_roomiest_site_Å": 2.0, "work_function_eV": 3.27, "dipole_e_Å": 1.6}, "binding": {"value": {"quantity": "adsorption energy of the whole precursor, which is negative where it binds", "eV": {"r²SCAN+rVV10": -0.7, "optB88-vdW": -0.85, "rev-vdW-DF2": -0.57}, "agreement": "The slab's 3 methods with dispersion agree on the sign, and span 0.28 eV, or 40% of r²SCAN+rVV10's value."}, "held_by": "no bond or hydrogen bond, going by distances", "shortest_distances_Å": {"its H to an inhibitor's H": 2.14}, "height_of_its_Hf_above_the_undisturbed_layer's_highest_heavy_atom_Å": 3.0, "bader_charge_of_the_bound_molecule_e": 0.0}, "reactions": [{"sort": "scission of one of its C–H bonds", "equation": "Hf(MeCp)₂Me(OMe) → C₁₄H₁₉HfO* + H*, by C–H scission", "outcome": "DFT converged a saddle.", "doubts": ["Some of these results are doubtful; see the notes after them."], "values": [{"quantity": "energy of the saddle, from the layer and the gas apart", "eV": {"r²SCAN+rVV10": 0.09, "optB88-vdW": 0.14, "rev-vdW-DF2": 0.41}, "agreement": "The slab's 3 methods with dispersion agree on the sign, and span 0.32 eV, about a value near zero."}, {"quantity": "barrier, from the bound precursor to the saddle", "eV": {"r²SCAN+rVV10": 0.79, "optB88-vdW": 0.98, "rev-vdW-DF2": 0.97}, "agreement": "The slab's 3 methods with dispersion span 0.19 eV, or 24% of r²SCAN+rVV10's value."}, {"quantity": "that top less the same reaction's on the clean face, each from its own reactants apart, in its own cell and at its own best site, which needn't be the same one", "eV": {"r²SCAN+rVV10": 2.41, "optB88-vdW": 1.71, "rev-vdW-DF2": 2.13}, "agreement": "The slab's 3 methods with dispersion agree on the sign, and span 0.70 eV, or 29% of r²SCAN+rVV10's value."}, {"quantity": "reaction energy with all the products on the surface, from the layer and the gas apart", "eV": {"r²SCAN+rVV10": -0.38, "optB88-vdW": -0.36, "rev-vdW-DF2": -0.05}, "agreement": "The slab's 3 methods with dispersion agree on the sign, and span 0.33 eV, or 87% of r²SCAN+rVV10's value."}], "states": [{"state": "the reaction's top", "energy_eV": 0.09, "lengths_Å": {"C168–H173": 1.61, "H173–Ru82": 1.7, "C168–Ru82": 2.34}, "height_of_its_Hf_above_the_undisturbed_layer's_highest_heavy_atom_Å": 2.0, "bonded_neighbours_Å": {"Ru82": "H173 1.70, C168 2.34, 9 Ru at 2.63 to 2.75", "C168": "H174 1.09, H175 1.09, C167 1.48, Ru82 2.34", "H173": "Ru82 1.70"}, "bader_charges_e": {"Ru82": 0.1, "C168": -0.15, "H173": -0.05}, "work_function_eV": 3.2, "dipole_e_Å": 1.66}, {"state": "the products on the surface", "energy_eV": -0.38, "lengths_Å": {"C168–H173": 2.56, "H173–Ru82": 1.85, "C168–Ru82": 2.21}, "height_of_its_Hf_above_the_undisturbed_layer's_highest_heavy_atom_Å": 1.8, "bonded_neighbours_Å": {"Ru82": "H173 1.85, C168 2.21, 9 Ru at 2.62 to 2.82", "C168": "H174 1.09, H175 1.10, C167 1.48, Ru82 2.21", "H173": "Ru83 1.83, Ru82 1.85, Ru87 1.88"}, "bader_charges_e": {"Ru82": 0.19, "C168": -0.16, "H173": -0.24}, "work_function_eV": 3.4, "dipole_e_Å": 1.49}], "positions_Å": {"the reaction's top": "Ru82 8.08 3.10 12.39; Hf165 8.20 3.55 18.30; C166 6.88 2.14 16.74; C167 7.29 3.19 15.87; C168 8.22 3.08 14.72; C169 6.68 4.37 16.36; C170 5.87 4.05 17.47; C171 5.98 2.67 17.70; H172 7.17 1.11 16.63; H173 7.00 3.30 13.69; H174 8.69 2.10 14.71; H175 8.96 3.87 14.74; H176 6.80 5.35 15.92; H177 5.28 4.75 18.04; H178 5.47 2.11 18.48; C179 10.05 2.51 19.66; C180 9.22 3.12 20.62; C181 9.62 4.17 21.60; C182 7.97 2.44 20.58; C183 8.05 1.41 19.62; C184 9.33 1.47 19.02; H185 11.07 2.81 19.44; H186 8.77 4.78 21.90; H187 10.38 4.83 21.19; H188 10.03 3.71 22.50; H189 7.11 2.68 21.19; H190 7.27 0.72 19.36; H191 9.70 0.82 18.24; C192 7.67 5.46 19.37; H193 8.58 5.88 19.82; H194 7.30 6.20 18.65; H195 6.93 5.38 20.17; C196 10.90 5.03 17.71; O197 9.71 4.38 17.37; H198 11.10 5.84 17.00; H199 11.75 4.33 17.68; H200 10.85 5.46 18.72"}, "notes_on_the_results": {"doubts": ["Its saddle wasn't followed down to the reactants and the products.", "The search moved inhibitors by up to 2.7 Å across the face, and the energies include that. No barrier to those moves was calculated, so the layer may block more than this shows."]}}, {"sort": "scission of its Hf–Me bond", "equation": "Hf(MeCp)₂Me(OMe) → Hf(MeCp)₂(OMe)* + Me*", "outcome": "Its products didn't keep their bonds as DFT relaxed them."}, {"sort": "an attack at the O that anchors the inhibitor, with a ligand going to the face's Ru", "equation": "[C₂H₅O]* + Hf(MeCp)₂Me(OMe) → Me* + [C₂H₅O]Hf(MeCp)₂(OMe)"}], "rates": {"celsius": [150, 250, 350], "gas_pressure_Pa": 10, "log10_collisions_with_a_site_per_second": [4.1, 4.1, 4.0], "the_whole_molecule": {"vibrations": "estimated", "entropy_of_adsorption_J_per_mol_K_at_250_C_and_1_bar": -209, "desorption": {"log10_rate_constant_per_second": {"r²SCAN+rVV10": [11.7, "at once", "at once"], "rev-vdW-DF2": ["at once", "at once", "at once"], "optB88-vdW": [10.0, 11.7, 12.8]}}, "log10_share_of_sites_taken_if_it_did_not_react": {"r²SCAN+rVV10": [-7.6, -9.0, -9.9], "rev-vdW-DF2": [-9.2, -10.3, -11.0], "optB88-vdW": [-5.9, -7.6, -8.8], "spread": [3.3, 2.7, 2.2]}}, "reactions": [{"equation": "Hf(MeCp)₂Me(OMe) → C₁₄H₁₉HfO* + H*, by C–H scission", "note": "By r²SCAN+rVV10 at 150 °C its H could return within a second, so its rate holds only if that H is carried off.", "vibrations": "estimated", "over_its_transition_state_from_the_bound_molecule": {"log10_prefactor_per_second_at_250_C": 10.9, "arrhenius_activation_energy_eV_at_250_C": {"r²SCAN+rVV10": 0.62, "rev-vdW-DF2": 0.8, "optB88-vdW": 0.81}, "log10_rate_constant_per_second": {"r²SCAN+rVV10": [3.5, 4.9, 5.9], "rev-vdW-DF2": [1.3, 3.2, 4.4], "optB88-vdW": [1.2, 3.1, 4.3], "spread": [2.3, 1.8, 1.6]}}, "log10_reverse_rate_constant_per_second": {"r²SCAN+rVV10": [7.7, 8.7, 9.3], "rev-vdW-DF2": [7.8, 8.7, 9.4], "optB88-vdW": [7.4, 8.4, 9.2], "spread": [0.4, 0.3, 0.2]}, "log10_chance_that_a_colliding_molecule_reacts_before_it_leaves": {"r²SCAN+rVV10": [-8.2, -8.1, -8.1], "rev-vdW-DF2": [-12.0, -11.2, -10.7], "optB88-vdW": [-8.7, -8.6, -8.5], "spread": [3.8, 3.1, 2.6]}, "log10_rate_per_site_per_second_if_it_were_the_only_reaction": {"r²SCAN+rVV10": [-4.0, -4.1, -4.0], "rev-vdW-DF2": [-7.9, -7.2, -6.6], "optB88-vdW": [-4.6, -4.5, -4.4], "spread": [3.9, 3.1, 2.6]}}, {"equation": "[C₂H₅O]* + Hf(MeCp)₂Me(OMe) → Me* + [C₂H₅O]Hf(MeCp)₂(OMe), where the inhibitor's group is in square brackets", "vibrations": "estimated", "over_its_transition_state_from_the_bound_molecule": {"log10_prefactor_per_second_at_250_C": 9.8, "log10_rate_constant_per_second": {"r²SCAN+rVV10": [-6.0, -3.0, -0.9], "rev-vdW-DF2": [-8.7, -5.2, -2.8], "optB88-vdW": [-8.0, -4.6, -2.3], "spread": [2.7, 2.2, 1.9]}}, "log10_rate_per_site_per_second_if_it_were_the_only_reaction": {"r²SCAN+rVV10": [-13.5, -12.0, -10.8], "rev-vdW-DF2": [-17.9, -15.5, -13.8], "optB88-vdW": [-13.8, -12.2, -11.0], "spread": [4.4, 3.5, 3.0]}}]}}, "run_times": ["annealing of the layer with the learned potential PET-MAD and D3(BJ), 2 runs (164 to 172 atoms): 664 to 1,249 s each on 16 vCPUs (AMD EPYC).", "search for the precursor's poses on the layer with the learned potential PET-MAD and D3(BJ), 2 runs (200 to 208 atoms): 1,141 to 1,278 s each on 16 vCPUs (AMD EPYC).", "search for the precursor's reaction in the layer with the learned potential PET-MAD and D3(BJ), 6 runs (200 to 208 atoms): 2,633 to 4,879 s each on 16 vCPUs (AMD EPYC).", "r²SCAN+rVV10 relaxation of a molecule in the DFT code, with the learned potential PET-MAD choosing the steps, 4 runs (36 to 40 atoms): 74 to 164 s each on 16 vCPUs (AMD EPYC, Intel Xeon).", "r²SCAN+rVV10 single point of a molecule in the DFT code, with a search for lower electronic states, 4 runs (36 to 40 atoms): 57 to 60 s each on 16 vCPUs (AMD EPYC).", "r²SCAN+rVV10 relaxation, with the learned potential PET-MAD choosing the steps, 35 runs (160 to 208 atoms): 190 to 1,868 s each on 16 vCPUs (AMD EPYC, Intel Xeon).", "anneals by molecular dynamics, and relaxations with a learned potential, and not DFT, 12 runs (200 to 208 atoms): 149 to 231 s each on one shared H100.", "r²SCAN+rVV10 single point, with a search for lower electronic states, 17 runs (160 to 208 atoms): 1,953 to 6,699 s each on 16 vCPUs (AMD EPYC, Intel Xeon).", "r²SCAN+rVV10 search for a saddle in the DFT code, with the learned potential PET-MAD choosing the steps, 12 runs (200 to 208 atoms): 475 to 7,773 s each on 16 vCPUs (AMD EPYC, Intel Xeon).", "a run of the DFT code that needed more memory, 6 runs (200 to 208 atoms): 862 to 3,186 s each on 16 vCPUs (AMD EPYC, Intel Xeon).", "r²SCAN+rVV10 single point, with a search for lower electronic states, 7 runs (200 to 208 atoms): 1,077 to 3,810 s each on 32 vCPUs (AMD EPYC, Intel Xeon).", "r²SCAN+rVV10 relaxation, with the learned potential PET-MAD choosing the steps (208 atoms): 758 s on 32 vCPUs (AMD EPYC).", "rev-vdW-DF2 single point, with a search for lower electronic states, 22 runs (160 to 208 atoms): 842 to 4,689 s each on 16 vCPUs (AMD EPYC, Intel Xeon).", "optB88-vdW single point, with a search for lower electronic states, 22 runs (160 to 208 atoms): 934 to 4,338 s each on 16 vCPUs (AMD EPYC, Intel Xeon).", "rev-vdW-DF2 single point of a molecule in the DFT code, with a search for lower electronic states, 2 runs (36 to 40 atoms): 27 to 36 s each on 16 vCPUs (AMD EPYC).", "optB88-vdW single point of a molecule in the DFT code, with a search for lower electronic states, 2 runs (36 to 40 atoms): 40 to 59 s each on 16 vCPUs (AMD EPYC, Intel Xeon).", "rev-vdW-DF2 single point, with a search for lower electronic states (208 atoms): 1,092 s on 32 vCPUs (Intel Xeon).", "optB88-vdW single point, with a search for lower electronic states (208 atoms): 688 s on 32 vCPUs (Intel Xeon)."]}